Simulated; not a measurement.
{"formula": "Sr2Ir3PtGa4", "space_group": "P-4m2", "property": "orbital make-up of the electronic states", "method": {"name": "r²SCAN, with Löwdin's projections of the states", "program": "our DFT code", "known_error": "In our tests on 61 crystals, our DFT code and VASP agreed within 0.05 eV on a centre and 1 point on a share nine times in ten, but another choice of orbitals often changes a share by 10 to 60% of itself, and typically moves a centre by 0.1 eV, or by 0.3 for an early metal's d and 0.7 for a metal's p."}, "notes": ["Our DFT code projects the states on free atoms' orbitals, made orthogonal by Löwdin's method, and our own script averages over energy, so counts and shares are approximate.", "A shell's centre is the mean energy of the middle 80% of its filled states, over all its element's atoms, and its marks are the means around their 10% and 90% points. Its count includes its share of the bonds, so a formally empty shell has one too.", "Energies are from the Fermi level, and states are counted down to −12 eV, or −17 for Ga 4s and Ga 4p. A shell may have gaps between its marks, so its centre is a mean and needn't be a level. Weight in a distant band can pull a mark far out, and the centre too.", "Densities of states are of both spins, and are converged to about 5%, except beside narrow peaks and in dips. Those at the Fermi level are averaged over about 0.1 eV, so beside a steep edge they take in its tail.", "The rest of the states lies in shells that aren't named, such as most elements' outer s, or in no orbital, as between the atoms. Most metals' empty p shells aren't projected on, so their neighbours' counts and shares take in part of that weight.", "The empty d shell of Sr is projected on for the shares, and not for the counts.", "The d shell of Sr is wide enough to take in part of the neighbours' states, so its weight at the Fermi level can be too high.", "These states are calculated without spin–orbit coupling, which would split Ir 5d and Pt 5d."], "structure": {"cell": {"a": 4.293, "c": 10.347}, "sites": [["Sr", "2g", 0, 0.5, 0.2472], ["Ir", "1a", 0, 0, 0], ["Ir", "2g", 0, 0.5, 0.6279], ["Pt", "1b", 0.5, 0.5, 0], ["Ga", "1c", 0.5, 0.5, 0.5], ["Ga", "1d", 0, 0, 0.5], ["Ga", "2g", 0, 0.5, 0.8717]], "relaxed_in": "r²SCAN", "starting_structure": "a calculated one from the Alexandria database"}, "values": {"filled_shells": {"Ir 5d": {"electrons_per_atom": 8.3, "centre_eV": -2.44, "lower_mark_eV": -4.4, "upper_mark_eV": -1.3}, "Pt 5d": {"electrons_per_atom": 9.0, "centre_eV": -3.61, "lower_mark_eV": -5.3, "upper_mark_eV": -2.0}, "Ga 4s": {"electrons_per_atom": 1.3, "centre_eV": -6.91, "lower_mark_eV": -8.9, "upper_mark_eV": -2.3}, "Ga 4p": {"electrons_per_atom": 2.2, "centre_eV": -3.4, "lower_mark_eV": -6.4, "upper_mark_eV": -0.8}}, "states_at_the_fermi_level_per_eV_per_atom": 0.37, "mean_states_per_eV_per_atom_in_ranges_from_the_fermi_level": {"−1.5 to 0 eV": 0.43, "−0.3 to 0 eV": 0.36, "0 to 0.3 eV": 0.35, "0 to 1.5 eV": 0.47}, "shares_at_the_fermi_level_percent": {"Ga 4p": 33, "Ir 5d": 33, "Sr 4d": 14, "Ga 4s": 7, "Pt 5d": 4, "the rest": 10}, "states_at_the_fermi_level_per_eV_per_atom_of_its_element": {"Sr 4d": 0.26, "Ir 5d": 0.4, "Pt 5d": 0.13, "Ga 4s": 0.063, "Ga 4p": 0.3}}, "ground_state": {"method": "r²SCAN", "program": "our DFT code", "energy_above_hull_meV_per_atom": 33, "magnetic_order": "none"}, "repeats": [{"of": "the analysis of the shells", "report": ["Our own script projected VASP's r²SCAN states of our DFT code's structure on free atoms' orbitals, made orthogonal by Löwdin's method, so counts and shares are approximate.", "Filled states per atom, of the shells that this analysis covers, with their centre, and in brackets their mean energies around the 10% and the 90% mark: Ir 5d, 8.3 electrons at −2.43 eV (−4.44 to −1.26); Pt 5d, 9.1 electrons at −3.60 eV (−5.26 to −1.96); Ga 4s, 1.3 electrons at −6.89 eV (−8.89 to −2.26); Ga 4p, 2.2 electrons at −3.39 eV (−6.43 to −0.77).", "Energies are from the Fermi level, and states are counted down to −12 eV, or −17 for Ga 4s and Ga 4p. A shell may have gaps between its marks, and a little weight in a distant band can pull either one far out."]}, {"of": "the analysis of the Fermi level", "report": ["Our own script projected VASP's r²SCAN states of our DFT code's structure on free atoms' orbitals, made orthogonal by Löwdin's method, so counts and shares are approximate.", "States at the Fermi level, per eV and per atom of each element: Sr 4d 0.268, Ir 5d 0.411, Pt 5d 0.135, Ga 4s 0.066 and Ga 4p 0.314. So the states there are 14% Sr 4d, 33% Ir 5d, 4% Pt 5d, 7% Ga 4s, 33% Ga 4p and 9% in other orbitals. The d shell of Sr is wide enough to take in part of its neighbours' states, so its share can be too high.", "All the states, of both spins, per eV and atom: 0.378 at the Fermi level. Below it they average 0.362 over 0.3 eV and 0.430 over 1.5 eV, and above it 0.345 and 0.471.", "Within 1.5 eV of the Fermi level, and averaged over about 0.1 eV, that density is highest (0.73) at +0.95 eV. It is lowest (0.28) at −0.60 eV."]}], "notes_on_the_results": {"notes": ["Within 1.5 eV of the Fermi level the density of states, per eV and atom and averaged over about 0.1 eV, is highest (0.73) at +0.95 eV. Within 1.5 eV of the Fermi level it is lowest (0.28) at −0.65 eV."]}, "run_times": {"this_property": ["Our DFT code, r²SCAN single point with density of states, 2 runs (10 atoms, 256 k-points, 1,575-point k-mesh for the density of states): 34 to 38 s each on 16 vCPUs (AMD EPYC).", "Of these, the runs added for the analysis of the shells (methods run: r²SCAN) used 10 vCPU-minutes.", "Of these, the runs added for the analysis of the Fermi level (methods run: r²SCAN) used 9.1 vCPU-minutes.", "A calculation may also rest on runs that weren't added for it."]}}